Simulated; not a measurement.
{"formula": "Sr2PtZn3Sn4", "space_group": "P-4m2", "property": "orbital make-up of the electronic states", "method": {"name": "r²SCAN, with Löwdin's projections of the states", "program": "our DFT code", "known_error": "In our tests on 61 crystals, our DFT code and VASP agreed within 0.05 eV on a centre and 1 point on a share nine times in ten, but another choice of orbitals often changes a share by 10 to 60% of itself, and typically moves a centre by 0.1 eV, or by 0.3 for an early metal's d and 0.7 for a metal's p."}, "notes": ["Our DFT code projects the states on free atoms' orbitals, made orthogonal by Löwdin's method, and our own script averages over energy, so counts and shares are approximate.", "A shell's centre is the mean energy of the middle 80% of its filled states, over all its element's atoms, and its marks are the means around their 10% and 90% points. Its count includes its share of the bonds, so a formally empty shell has one too.", "In our tests against measurement (in arXiv:1505.05245 and arXiv:2007.11150), r²SCAN put the d states of Zn and Cd 1.6 to 3.2 eV too high.", "Energies are from the Fermi level, and states are counted down to −12 eV, or −17 for Zn 3d, Sn 5s and Sn 5p. A shell may have gaps between its marks, so its centre is a mean and needn't be a level. Weight in a distant band can pull a mark far out, and the centre too.", "Densities of states are of both spins, and are converged to about 5%, except beside narrow peaks and in dips. Those at the Fermi level are averaged over about 0.1 eV, so beside a steep edge they take in its tail.", "The rest of the states lies in shells that aren't named, such as most elements' outer s, or in no orbital, as between the atoms. Most metals' empty p shells aren't projected on, so their neighbours' counts and shares take in part of that weight.", "The empty d shell of Sr is projected on for the shares, and not for the counts.", "The d shell of Sr is wide enough to take in part of the neighbours' states, so its weight at the Fermi level can be too high.", "These states are calculated without spin–orbit coupling, which would split Pt 5d and Sn 5p."], "structure": {"cell": {"a": 4.659, "c": 11.07}, "sites": [["Sr", "2g", 0, 0.5, 0.2371], ["Pt", "1a", 0, 0, 0], ["Zn", "1b", 0.5, 0.5, 0], ["Zn", "2g", 0, 0.5, 0.6382], ["Sn", "1c", 0.5, 0.5, 0.5], ["Sn", "1d", 0, 0, 0.5], ["Sn", "2g", 0, 0.5, 0.876]], "relaxed_in": "r²SCAN", "starting_structure": "a calculated one from the Alexandria database"}, "values": {"filled_shells": {"Pt 5d": {"electrons_per_atom": 9.2, "centre_eV": -3.14, "lower_mark_eV": -4.4, "upper_mark_eV": -1.5}, "Zn 3d": {"electrons_per_atom": 10.0, "centre_eV": -7.75, "lower_mark_eV": -8.0, "upper_mark_eV": -7.4}, "Sn 5s": {"electrons_per_atom": 1.7, "centre_eV": -7.51, "lower_mark_eV": -9.8, "upper_mark_eV": -2.6}, "Sn 5p": {"electrons_per_atom": 3.5, "centre_eV": -2.88, "lower_mark_eV": -6.4, "upper_mark_eV": -0.6}}, "states_at_the_fermi_level_per_eV_per_atom": 0.34, "mean_states_per_eV_per_atom_in_ranges_from_the_fermi_level": {"−1.5 to 0 eV": 0.41, "−0.3 to 0 eV": 0.38, "0 to 0.3 eV": 0.32, "0 to 1.5 eV": 0.26}, "shares_at_the_fermi_level_percent": {"Sn 5p": 49, "Sr 4d": 20, "Pt 5d": 10, "Sn 5s": 6, "Zn 3d": 1, "the rest": 14}, "states_at_the_fermi_level_per_eV_per_atom_of_its_element": {"Sr 4d": 0.33, "Pt 5d": 0.34, "Zn 3d": 0.01, "Sn 5s": 0.05, "Sn 5p": 0.41}}, "ground_state": {"method": "r²SCAN", "program": "our DFT code", "energy_above_hull_meV_per_atom": 59, "magnetic_order": "none"}, "notes_on_the_results": {"notes": ["Within 1.5 eV of the Fermi level the density of states, per eV and atom and averaged over about 0.1 eV, is highest (0.50) at −0.95 eV. Within 1.5 eV of the Fermi level it is lowest (0.20) at +1.30 eV."]}, "run_times": {"this_property": ["Our DFT code, r²SCAN single point with density of states, 2 runs (10 atoms, 256 k-points, 1,176-point k-mesh for the density of states): 32 to 41 s each on 16 vCPUs (AMD EPYC).", "Of these, the runs added for the analysis of the shells (methods run: r²SCAN) used 11 vCPU-minutes.", "Of these, the runs added for the analysis of the Fermi level (methods run: r²SCAN) used 8.5 vCPU-minutes.", "A calculation may also rest on runs that weren't added for it."]}}